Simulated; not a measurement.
{"film": "amorphous In–Zn oxide (In:Zn = 1:3)", "defect": "one added H", "method": "Plane-wave PAW DFT in VASP 6.6.1, with the potentials In_d, Ga_d_GW, Zn, O and H, at 450 eV, in a periodic amorphous cell of about 72 metal atoms, made self-consistent at the one k-point (¼, ¼, ¼). Each run begins with a rough one in PBEsol, which in a charged cell gives a BRMIX warning, as it starts from neutral atoms. Every run is a single point at a structure that r²SCAN relaxed in our DFT code, in a cell that a learned potential had quenched. A defect's structure is a minimum from a search about one site. It needn't be the lowest there, nor its charge the stable one. The cell has one defect for about 100 O, and a uniform background cancels any charge. Its O are matched to the perfect film's by the least movement, which also names any vacant site, and a distance from the defect is from the nearest of that site and its H. r²SCAN and LAK are meta-GGAs, and HSE06 is a screened hybrid. A shift is a core electron's binding energy, as XPS sees it, less its element's mean in the perfect cell. An initial-state shift has no hole, and is that of the depth of r²SCAN's 1s level, for the metals too. A shift with the hole comes from the cost in total energy of taking an electron from one atom's O 1s, In 3d, Ga 2p or Zn 2p shell and out of the cell, while the valence electrons relax, without spin, and the atoms and the other core electrons are held. That cost less the 1s level's depth is set against its mean over eight O, or two atoms of that metal, drawn at random from the perfect cell, and the difference is added to the initial-state shift. A defect's cell is aligned with the perfect one on the levels of the half of the atoms that lie furthest from the defect. The atoms described are any hydroxyl's O, the nearest metal to any H on metal and, where electrons are trapped, the nearby metal or pair of metals whose spheres gain most s electrons in r²SCAN. Beside an H, those must also match the metals that hold the electrons in our DFT code. If that leaves no O or no metal, the most changed one is added, which is that within 4 Å whose 1s level the defect moves most, up or down. In, Ga and Zn count as bonded to O within 2.65, 2.35 and 2.5 Å, and to H within 2.45, 2.2 and 2.25, and H to O within 1.3.", "film's_making": "The film is modelled by 7 cubic, periodic and stoichiometric cells of 153 atoms, with no surface and no hydrogen of their own. A learned potential cooled each from a melt, at 30 K/ps from 1,900 to 700 K, at no pressure. Most compositions were cooled more slowly, but those like this one then tend to crystallise. 3 more of this film's cells were dropped for beginning to crystallise. r²SCAN relaxed the cells to zero pressure, though a cube keeps a shear stress of about 1 GPa, and aged them: it put a vacancy (neutral, and +2) or a proton at each O, or a hydride beside each metal atom, relaxed, undid that and relaxed again, and kept any form that was over 0.04 eV lower with no O–O or metal–metal bond. A wider search can still find lower ones. A sputtered or ALD film isn't made so, and its structure may differ.", "known_errors": "An initial-state shift can have the wrong sign beside a defect: in our first 450 or so defects, r²SCAN's hole added 0.4 to 1.0 eV at a hydroxyl, and took 0.3 to 1.0 eV from a metal with trapped electrons, 0.2 ± 0.1 from a hydride's metal and 0.1 ± 0.2 from an O beside a vacancy. Beside a charged defect that was alone, with no free carriers, the shifts would be roughly 0.2 eV higher for each positive charge and lower for each negative one, which can be 100% of them, and that isn't added. The few drawn atoms leave the zero of the shifts with a hole unsure by about 0.04 eV, or 8% of a shift of 0.5 eV. In five defects' cells, a cutoff of 600 eV or four k-points moved r²SCAN's shifts by at most 0.01 eV, or 2% of their mean size. Between gases, such shifts were within about 5% of those of PySCF with all electrons, though each metal had only two or three gases. No larger cell was tried, and no second code has repeated a film.", "lab_check": "Against hydroxyls' measured O 1s shifts in eight crystalline hydroxides and oxyhydroxides, r²SCAN's were 14% (0.16 eV) off on average, mostly too small, which passes our bar of 25%. LAK's and HSE06's were 12% off. In amorphous InGaZnO₄, ZnGa₂O₄ and ZnAl₂O₄, seven separations of O 1s from a metal's line, less the same in that metal's own oxide, were 92% (0.23 eV) off in r²SCAN, which misses that bar, though the sources themselves scatter by 0.1 to 0.3 eV. The shifts of metal–metal bonds in GaSe and InSe had the right sign and were 33% too small, but are too few for a test. No shift at a vacancy or a hydride was checked.", "series": "XPS shifts: added H atoms in amorphous In–Zn oxide (In:Zn = 1:3)", "cell": {"name": "cell 6, site 146", "atoms_with_no_defect": "In18 Zn54 O81", "side_Å": 12.46, "film's_density_g/cm³": 6.03}, "charge": "−1", "hydrogen_is": "H on metal", "atoms_within_4_Å_of_the_defect_or_described_below,_by_their_numbers_in_this_cell,_xyz_in_Å": "H 153: 0.00 0.00 0.00; Zn 23: 0.50 1.23 0.95; Zn 67: -1.67 -0.06 -0.12; O 127: -1.36 -0.57 -1.99; O 146: 0.17 0.08 2.58; Zn 27: 0.46 -0.55 -2.57; O 150: -0.60 -2.65 0.22; O 138: 1.40 1.20 -2.14; In 7: 0.19 -2.09 2.05; O 118: -2.35 1.29 1.24; O 72: -0.03 3.04 0.20; O 109: 2.37 1.64 1.01; O 119: 2.24 -1.70 1.21; Zn 30: 2.66 -1.60 -0.70; O 83: 1.41 -2.16 -2.07; Zn 56: 2.93 -0.01 1.84; Zn 19: -1.99 2.85 0.19; In 13: 0.16 2.90 -2.01; Zn 54: -1.53 1.20 3.03; Zn 24: 3.03 1.84 -0.81; O 82: -3.56 0.24 -0.83; Zn 25: 0.23 -3.52 -1.31; O 141: -1.98 2.62 -1.86; O 97: 3.64 -0.03 -1.30; Zn 21: -2.36 -2.25 -2.26; In 8: -2.77 0.76 -2.77", "about_this_form": ["This form came from a search for H on metal, which usually isn't the lowest at this charge: in r²SCAN a hydroxyl beside a metal–metal bond is often lower.", "The film doesn't go back once this defect is undone, so its changes include a lasting rearrangement."], "atoms": [{"line": "O 1s of atom 146", "is": "the most changed O within 4 Å", "neighbours_(and_how_many_O_each_metal_has)": "Zn at 1.96 Å (4 O), Zn at 2.02 Å (3 O), Zn at 2.09 Å (4 O), In at 2.23 Å (6 O)", "from_the_defect_Å": 2.58, "in_the_perfect_film": "Zn at 1.93 Å (4 O), Zn at 1.96 Å (4 O), In at 2.17 Å (6 O), Zn at 2.19 Å (4 O)", "moved_from_there_Å": 1.23, "initial-state_shift_in_r²SCAN_eV": -0.24, "of_which_the_change_from_the_perfect_film_eV": -0.46, "shift_with_the_hole_eV": {"r²SCAN": -0.33, "LAK": -0.34, "HSE06": -0.35}}, {"line": "Zn 2p of atom 23", "is": "the nearest metal to an H on metal", "neighbours": "O at 1.92, 2.02 and 2.03 Å; H at 1.64 Å; nearest metal Zn at 2.74 Å", "from_the_defect_Å": 1.64, "in_the_perfect_film": "O at 1.88, 1.93, 1.99 and 2.19 Å; nearest metal Zn at 2.72 Å", "moved_from_there_Å": 0.39, "initial-state_shift_in_r²SCAN_eV": 0.5, "of_which_the_change_from_the_perfect_film_eV": 0.11, "shift_with_the_hole_eV": {"r²SCAN": 0.14, "LAK": 0.13, "HSE06": 0.13}}], "other_atoms_within_4_Å": {"columns": "the atom (and its neighbours), its distance from the defect in Å, its initial-state shift in r²SCAN, and the change in that from the perfect film, in eV", "rows": ["Zn 67 (3 O and 1 H, was 4 O) 1.68 0.79 0.26", "O 127 (InZn3) 2.48 -0.30 -0.31", "Zn 27 (4 O) 2.67 -0.55 -0.02", "O 150 (InZn2) 2.73 -0.46 0.28", "O 138 (In2Zn2) 2.83 -0.18 -0.05", "In 7 (6 O) 2.93 -0.27 0.11", "O 118 (InZn3) 2.95 0.06 0.21", "O 72 (InZn3) 3.04 0.17 -0.04", "O 109 (Zn4) 3.06 -0.04 -0.15", "O 119 (In2Zn2) 3.06 0.42 -0.10", "Zn 30 (4 O) 3.19 -0.09 -0.03", "O 83 (Zn4) 3.31 -0.28 -0.04", "Zn 56 (4 O) 3.46 -0.18 -0.10", "Zn 19 (4 O) 3.48 0.29 0.16", "In 13 (5 O) 3.53 0.17 0.08", "Zn 54 (4 O) 3.60 -0.51 -0.57", "Zn 24 (5 O) 3.64 0.07 0.03", "O 82 (In2Zn2) 3.67 -0.60 0.02", "Zn 25 (4 O) 3.76 -0.23 0.14", "O 141 (In3Zn) 3.78 0.28 0.00", "O 97 (InZn3) 3.87 -0.18 -0.03", "Zn 21 (4 O) 3.97 -0.21 -0.03", "In 8 (6 O) 3.99 -0.36 -0.07"]}, "initial-state_shifts_in_r²SCAN_of_the_cell's_81_O": {"mean_change_from_the_perfect_film_of_the_12_within_4_Å_eV": -0.06, "greatest_eV": {"here": 0.54, "at_the_same_sites_in_the_perfect_film": 0.81}, "number_over_+0.8_eV": {"here": 0, "at_the_same_sites_in_the_perfect_film": 1}}, "rough_addition_to_the_shifts_beside_the_defect_if_it_were_alone,_with_no_background_or_free_carriers,_as_a_point_charge_in_the_film's_calculated_static_permittivity_eV": -0.2, "mean_seconds_for_one_hole_on_16_vCPUs,_with_the_last_two_starting_from_r²SCAN's_orbitals": {"the start in PBEsol": 166, "r²SCAN": 330, "LAK": 377, "HSE06": 1858}, "run_times": ["r²SCAN ground state, with core levels and field gradients, in VASP, 2 runs (153 to 154 atoms): 536 to 652 s each on 16 vCPUs (AMD EPYC, Intel Xeon).", "single points with a core hole in r²SCAN, then LAK, then HSE06, in VASP, 2 runs (154 atoms): 2,689 to 2,777 s each on 16 vCPUs (AMD EPYC).", "LAK ground state, with core levels and field gradients, in VASP (154 atoms): 702 s on 16 vCPUs (AMD EPYC).", "HSE06 ground state, with core levels and field gradients, in VASP (154 atoms): 2,682 s on 16 vCPUs (AMD EPYC)."]}